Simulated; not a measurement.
{"material": "amorphous B₀.₅Zr₀.₅O₁.₀₇N₀.₄₆ on 4H-SiC", "family": "amorphous insulators on GaN and silicon carbide", "design": {"channel": "4H-SiC", "host": "Zr", "guest": "B", "share": 0.5, "nitrogen": 0.3}, "what": "one periodic stack of amorphous B₀.₅Zr₀.₅O₁.₀₇N₀.₄₆ and 4H-SiC(0001), with two interfaces", "formula": "Zr22B22C120H24N24O53Si120", "method": "Quenched from the melt with the learned potential PET-MAD, and partly relaxed in r²SCAN with the channel's inner planes held. The barriers use this stack's line-up, HSE06 edges for the channel, and dielectric-dependent PBE0 edges for the vibrating glass. The channel is two mirrored halves, whose backs are capped with hydrogen and face each other across a gap.", "check_against_measurements": {"summary": "Barriers for holes were compared with 18 photoemission values from three groups, mostly of simple oxides on GaN. A change of insulator within one group's values was 0.63 eV off, against 1.03 eV for predicting no change, but among the metal oxides alone it was hardly better than predicting no change. Barriers for electrons failed the same check (1.6 eV off, no better than no change), and oxynitrides, the interface's own dipole and the other properties are unchecked.", "properties": {"barrier for holes": {"bar": "missed, with an error in a change of 0.63 eV, where 0.5 was allowed and predicting no change gives 1.03", "least_change_taken_as_resolved": "0.65 eV"}}, "failed": {"barrier for electrons": "an error in a change of 1.63 eV, against a bar of 0.50 and 1.60 for predicting no change"}}, "known_limit": "Against 12 measured cases on GaN and SiC, ten of this method's conduction edges were within about 0.8 eV, as often high as low. MgO's was about 3 eV too low, and that of an oxide of Al and Ti 1.5 eV too high. So a change in the barrier for electrons between insulators was no better than predicting none.", "caveats": ["By our own rule, a cell is partly crystallised if its cations' strongest Bragg peak is over half a perfect crystal's. Glassy ones have 0.15 to 0.4 of it, and some lie between.", "The hybrid's gaps of these glasses can miss those of real films by about 2 eV either way. Silica's is 9.9 eV against a measured 8.9 (Afanas'ev and Stesmans, 2000), and MgO's barriers on GaN are 2.3 eV for holes and 0.1 for electrons, against a measured 1.2 and 2.8 (Supardan and colleagues, 2019)."], "quench_ps": 13.8, "partly_crystallised": false, "strongest_bragg_peak_of_the_cations": 0.199, "barriers_ev": {"electrons": 0.275, "holes": 1.559}, "r2scan_gap_at_one_k_point_ev": 2.072, "largest_force_left_ev_angstrom": 0.071, "structure_from_learned_potential": {"lattice_angstrom": [[9.228, 5.328, 0.0], [-9.228, 5.328, 0.0], [0.0, 0.0, 43.905]], "sites_fractional": [["Si", 0.0067, 0.4999, 0.6264], ["Si", 0.165, 0.8324, 0.6251], ["Si", 0.0017, 0.001, 0.6233], ["Si", 0.1639, 0.3344, 0.6223], ["Si", 0.336, 0.6685, 0.6231], ["Si", 0.3303, 0.1756, 0.6221], ["Si", 0.5, 0.5086, 0.624], ["Si", 0.6686, 0.8375, 0.6245], ["Si", 0.498, 0.0009, 0.6236], ["Si", 0.6647, 0.3315, 0.6259], ["Si", 0.8356, 0.675, 0.6228], ["Si", 0.8332, 0.165, 0.6241], ["C", 0.1688, 0.6686, 0.6104], ["C", 0.3313, 0.0049, 0.6108], ["C", 0.1641, 0.169, 0.6085], ["C", 0.3321, 0.5014, 0.6088], ["C", 0.5009, 0.8359, 0.6098], ["C", 0.502, 0.3393, 0.611], ["C", 0.6674, 0.6704, 0.6093], ["C", 0.8343, 0.0005, 0.6094], ["C", 0.6661, 0.168, 0.6104], ["C", 0.8352, 0.502, 0.6134], ["C", 0.0026, 0.8351, 0.6088], ["C", 0.9979, 0.3336, 0.6096], ["Si", 0.1668, 0.6667, 0.5672], ["Si", 0.3325, 0.0006, 0.5671], ["Si", 0.1657, 0.1667, 0.566], ["Si", 0.3331, 0.5004, 0.5664], ["Si", 0.5004, 0.8338, 0.5667], ["Si", 0.5008, 0.3346, 0.5671], ["Si", 0.6667, 0.6676, 0.5666], ["Si", 0.8333, 0.9998, 0.5668], ["Si", 0.6666, 0.1669, 0.5671], ["Si", 0.8338, 0.5, 0.5679], ["Si", 0.0005, 0.8335, 0.5664], ["Si", 0.9995, 0.3335, 0.5668], ["C", 0.1667, 0.5, 0.5526], ["C", 0.3333, 0.8333, 0.5526], ["C", 0.1667, 1.0, 0.5526], ["C", 0.3333, 0.3333, 0.5526], ["C", 0.5, 0.6667, 0.5526], ["C", 0.5, 0.1667, 0.5526], ["C", 0.6667, 0.5, 0.5526], ["C", 0.8333, 0.8333, 0.5526], ["C", 0.6667, 1.0, 0.5526], ["C", 0.8333, 0.3333, 0.5526], ["C", 0.0, 0.6667, 0.5526], ["C", 0.0, 0.1667, 0.5526], ["Si", 0.1667, 0.5, 0.5095], ["Si", 0.3333, 0.8333, 0.5095], ["Si", 0.1667, 1.0, 0.5095], ["Si", 0.3333, 0.3333, 0.5095], ["Si", 0.5, 0.6667, 0.5095], ["Si", 0.5, 0.1667, 0.5095], ["Si", 0.6667, 0.5, 0.5095], ["Si", 0.8333, 0.8333, 0.5095], ["Si", 0.6667, 1.0, 0.5095], ["Si", 0.8333, 0.3333, 0.5095], ["Si", 0.0, 0.6667, 0.5095], ["Si", 0.0, 0.1667, 0.5095], ["C", 0.1667, 0.6667, 0.4951], ["C", 0.3333, 0.0, 0.4951], ["C", 0.1667, 0.1667, 0.4951], ["C", 0.3333, 0.5, 0.4951], ["C", 0.5, 0.8333, 0.4951], ["C", 0.5, 0.3333, 0.4951], ["C", 0.6667, 0.6667, 0.4951], ["C", 0.8333, 0.0, 0.4951], ["C", 0.6667, 0.1667, 0.4951], ["C", 0.8333, 0.5, 0.4951], ["C", 0.0, 0.8333, 0.4951], ["C", 0.0, 0.3333, 0.4951], ["Si", 0.1667, 0.6667, 0.4521], ["Si", 0.3333, 0.0, 0.4521], ["Si", 0.1667, 0.1667, 0.4521], ["Si", 0.3333, 0.5, 0.4521], ["Si", 0.5, 0.8333, 0.4521], ["Si", 0.5, 0.3333, 0.4521], ["Si", 0.6667, 0.6667, 0.4521], ["Si", 0.8333, 0.0, 0.4521], ["Si", 0.6667, 0.1667, 0.4521], ["Si", 0.8333, 0.5, 0.4521], ["Si", 0.0, 0.8333, 0.4521], ["Si", 0.0, 0.3333, 0.4521], ["C", 1.0, 0.5, 0.4379], ["C", 0.1667, 0.8333, 0.4379], ["C", 0.0, 0.0, 0.4379], ["C", 0.1667, 0.3333, 0.4379], ["C", 0.3333, 0.6667, 0.4379], ["C", 0.3333, 0.1667, 0.4379], ["C", 0.5, 0.5, 0.4379], ["C", 0.6667, 0.8333, 0.4379], ["C", 0.5, 1.0, 0.4379], ["C", 0.6667, 0.3333, 0.4379], ["C", 0.8333, 0.6667, 0.4379], ["C", 0.8333, 0.1667, 0.4379], ["Si", 1.0, 0.5, 0.3948], ["Si", 0.1667, 0.8333, 0.3948], ["Si", 0.0, 0.0, 0.3948], ["Si", 0.1667, 0.3333, 0.3948], ["Si", 0.3333, 0.6667, 0.3948], ["Si", 0.3333, 0.1667, 0.3948], ["Si", 0.5, 0.5, 0.3948], ["Si", 0.6667, 0.8333, 0.3948], ["Si", 0.5, 1.0, 0.3948], ["Si", 0.6667, 0.3333, 0.3948], ["Si", 0.8333, 0.6667, 0.3948], ["Si", 0.8333, 0.1667, 0.3948], ["C", 0.1667, 0.6667, 0.3804], ["C", 0.3333, 0.0, 0.3804], ["C", 0.1667, 0.1667, 0.3804], ["C", 0.3333, 0.5, 0.3804], ["C", 0.5, 0.8333, 0.3804], ["C", 0.5, 0.3333, 0.3804], ["C", 0.6667, 0.6667, 0.3804], ["C", 0.8333, 0.0, 0.3804], ["C", 0.6667, 0.1667, 0.3804], ["C", 0.8333, 0.5, 0.3804], ["C", 0.0, 0.8333, 0.3804], ["C", 0.0, 0.3333, 0.3804], ["H", 0.1667, 0.6667, 0.356], ["H", 0.3333, 0.0, 0.356], ["H", 0.1667, 0.1667, 0.356], ["H", 0.3333, 0.5, 0.356], ["H", 0.5, 0.8333, 0.356], ["H", 0.5, 0.3333, 0.356], ["H", 0.6667, 0.6667, 0.356], ["H", 0.8333, 0.0, 0.356], ["H", 0.6667, 0.1667, 0.356], ["H", 0.8333, 0.5, 0.356], ["H", 0.0, 0.8333, 0.356], ["H", 0.0, 0.3333, 0.356], ["Si", 0.9945, 0.505, 0.9995], ["Si", 0.1679, 0.8384, 0.9979], ["Si", 0.0022, 0.0042, 0.002], ["Si", 0.1608, 0.3263, 0.9985], ["Si", 0.3306, 0.6654, 0.9964], ["Si", 0.3359, 0.1681, 0.0], ["Si", 0.502, 0.5013, 0.0005], ["Si", 0.6647, 0.8327, 0.0007], ["Si", 0.5013, 0.0014, 0.0011], ["Si", 0.6635, 0.3343, 0.0005], ["Si", 0.8317, 0.6754, 0.9991], ["Si", 0.8326, 0.1739, 0.9979], ["C", 0.1674, 0.6707, 0.0124], ["C", 0.333, 0.0006, 0.0144], ["C", 0.1687, 0.1682, 0.0149], ["C", 0.3298, 0.4983, 0.0122], ["C", 0.4972, 0.8311, 0.0133], ["C", 0.4984, 0.334, 0.0148], ["C", 0.6658, 0.6685, 0.0151], ["C", 0.8327, 0.0044, 0.0132], ["C", 0.6674, 0.1691, 0.0143], ["C", 0.8287, 0.5049, 0.0144], ["C", 0.0012, 0.836, 0.0137], ["C", 0.9995, 0.3366, 0.013], ["Si", 0.1675, 0.6678, 0.0563], ["Si", 0.3327, 0.9997, 0.0573], ["Si", 0.1675, 0.1674, 0.0577], ["Si", 0.3321, 0.4997, 0.0564], ["Si", 0.4987, 0.832, 0.0569], ["Si", 0.4997, 0.3334, 0.0576], ["Si", 0.6666, 0.6665, 0.0577], ["Si", 0.8331, 0.0014, 0.057], ["Si", 0.6674, 0.1674, 0.0573], ["Si", 0.8324, 0.5012, 0.0572], ["Si", 0.0005, 0.8332, 0.0572], ["Si", 1.0, 0.3338, 0.0566], ["C", 0.1667, 0.5, 0.0716], ["C", 0.3333, 0.8333, 0.0716], ["C", 0.1667, 1.0, 0.0716], ["C", 0.3333, 0.3333, 0.0716], ["C", 0.5, 0.6667, 0.0716], ["C", 0.5, 0.1667, 0.0716], ["C", 0.6667, 0.5, 0.0716], ["C", 0.8333, 0.8333, 0.0716], ["C", 0.6667, 1.0, 0.0716], ["C", 0.8333, 0.3333, 0.0716], ["C", 0.0, 0.6667, 0.0716], ["C", 0.0, 0.1667, 0.0716], ["Si", 0.1667, 0.5, 0.1147], ["Si", 0.3333, 0.8333, 0.1147], ["Si", 0.1667, 1.0, 0.1147], ["Si", 0.3333, 0.3333, 0.1147], ["Si", 0.5, 0.6667, 0.1147], ["Si", 0.5, 0.1667, 0.1147], ["Si", 0.6667, 0.5, 0.1147], ["Si", 0.8333, 0.8333, 0.1147], ["Si", 0.6667, 1.0, 0.1147], ["Si", 0.8333, 0.3333, 0.1147], ["Si", 0.0, 0.6667, 0.1147], ["Si", 0.0, 0.1667, 0.1147], ["C", 0.1667, 0.6667, 0.1291], ["C", 0.3333, 0.0, 0.1291], ["C", 0.1667, 0.1667, 0.1291], ["C", 0.3333, 0.5, 0.1291], ["C", 0.5, 0.8333, 0.1291], ["C", 0.5, 0.3333, 0.1291], ["C", 0.6667, 0.6667, 0.1291], ["C", 0.8333, 0.0, 0.1291], ["C", 0.6667, 0.1667, 0.1291], ["C", 0.8333, 0.5, 0.1291], ["C", 0.0, 0.8333, 0.1291], ["C", 0.0, 0.3333, 0.1291], ["Si", 0.1667, 0.6667, 0.1721], ["Si", 0.3333, 0.0, 0.1721], ["Si", 0.1667, 0.1667, 0.1721], ["Si", 0.3333, 0.5, 0.1721], ["Si", 0.5, 0.8333, 0.1721], ["Si", 0.5, 0.3333, 0.1721], ["Si", 0.6667, 0.6667, 0.1721], ["Si", 0.8333, 0.0, 0.1721], ["Si", 0.6667, 0.1667, 0.1721], ["Si", 0.8333, 0.5, 0.1721], ["Si", 0.0, 0.8333, 0.1721], ["Si", 0.0, 0.3333, 0.1721], ["C", 1.0, 0.5, 0.1863], ["C", 0.1667, 0.8333, 0.1863], ["C", 0.0, 0.0, 0.1863], ["C", 0.1667, 0.3333, 0.1863], ["C", 0.3333, 0.6667, 0.1863], ["C", 0.3333, 0.1667, 0.1863], ["C", 0.5, 0.5, 0.1863], ["C", 0.6667, 0.8333, 0.1863], ["C", 0.5, 1.0, 0.1863], ["C", 0.6667, 0.3333, 0.1863], ["C", 0.8333, 0.6667, 0.1863], ["C", 0.8333, 0.1667, 0.1863], ["Si", 1.0, 0.5, 0.2294], ["Si", 0.1667, 0.8333, 0.2294], ["Si", 0.0, 0.0, 0.2294], ["Si", 0.1667, 0.3333, 0.2294], ["Si", 0.3333, 0.6667, 0.2294], ["Si", 0.3333, 0.1667, 0.2294], ["Si", 0.5, 0.5, 0.2294], ["Si", 0.6667, 0.8333, 0.2294], ["Si", 0.5, 1.0, 0.2294], ["Si", 0.6667, 0.3333, 0.2294], ["Si", 0.8333, 0.6667, 0.2294], ["Si", 0.8333, 0.1667, 0.2294], ["C", 0.1667, 0.6667, 0.2438], ["C", 0.3333, 0.0, 0.2438], ["C", 0.1667, 0.1667, 0.2438], ["C", 0.3333, 0.5, 0.2438], ["C", 0.5, 0.8333, 0.2438], ["C", 0.5, 0.3333, 0.2438], ["C", 0.6667, 0.6667, 0.2438], ["C", 0.8333, 0.0, 0.2438], ["C", 0.6667, 0.1667, 0.2438], ["C", 0.8333, 0.5, 0.2438], ["C", 0.0, 0.8333, 0.2438], ["C", 0.0, 0.3333, 0.2438], ["H", 0.1667, 0.6667, 0.2681], ["H", 0.3333, 0.0, 0.2681], ["H", 0.1667, 0.1667, 0.2681], ["H", 0.3333, 0.5, 0.2681], ["H", 0.5, 0.8333, 0.2681], ["H", 0.5, 0.3333, 0.2681], ["H", 0.6667, 0.6667, 0.2681], ["H", 0.8333, 0.0, 0.2681], ["H", 0.6667, 0.1667, 0.2681], ["H", 0.8333, 0.5, 0.2681], ["H", 0.0, 0.8333, 0.2681], ["H", 0.0, 0.3333, 0.2681], ["N", 0.1599, 0.8255, 0.6642], ["Zr", 0.7961, 0.0199, 0.6958], ["N", 0.553, 0.9932, 0.8638], ["O", 0.7156, 0.4694, 0.8932], ["O", 0.9929, 0.8813, 0.8735], ["O", 0.9169, 0.3888, 0.7433], ["O", 0.7623, 0.9137, 0.7519], ["O", 0.7196, 0.4856, 0.7014], ["N", 0.8452, 0.8453, 0.7045], ["O", 0.8498, 0.9977, 0.8716], ["O", 0.9175, 0.1799, 0.7249], ["N", 0.5512, 0.4477, 0.8346], ["N", 0.8305, 0.5954, 0.8289], ["B", 0.7614, 0.7926, 0.9473], ["Zr", 0.1746, 0.6932, 0.7907], ["Zr", 0.8839, 0.4323, 0.8682], ["O", 0.0816, 0.4956, 0.8049], ["O", 0.6731, 0.8408, 0.6618], ["B", 0.9577, 0.9779, 0.8611], ["O", 0.1147, 0.004, 0.7291], ["N", 0.8122, 0.8559, 0.9181], ["Zr", 0.0846, 0.5368, 0.9241], ["O", 0.9865, 0.6559, 0.911], ["O", 0.6443, 0.3047, 0.6632], ["B", 0.1201, 0.4297, 0.6774], ["Zr", 0.3115, 0.551, 0.7446], ["B", 0.4305, 0.6118, 0.676], ["Zr", 0.6645, 0.6437, 0.6964], ["O", 0.8381, 0.7117, 0.6604], ["N", 0.8788, 0.3412, 0.912], ["O", 0.6576, 0.2471, 0.8564], ["B", 0.6817, 0.9319, 0.7735], ["B", 0.5875, 0.5032, 0.7607], ["O", 0.7808, 0.0768, 0.9137], ["B", 0.2443, 0.5728, 0.8744], ["O", 0.2614, 0.3391, 0.8142], ["O", 0.5146, 0.1555, 0.9002], ["Zr", 0.6967, 0.1048, 0.8235], ["O", 0.0538, 0.0603, 0.7796], ["B", 0.2512, 0.2807, 0.6767], ["N", 0.152, 0.2896, 0.9585], ["Zr", 0.5181, 0.3407, 0.8769], ["O", 0.835, 0.1932, 0.9608], ["B", 0.9112, 0.258, 0.7488], ["O", 0.1106, 0.1011, 0.9178], ["O", 0.2186, 0.6861, 0.7445], ["Zr", 0.3705, 0.022, 0.9363], ["B", 0.7482, 0.8233, 0.8129], ["N", 0.0044, 0.9888, 0.6624], ["Zr", 0.2268, 0.2148, 0.7517], ["O", 0.5987, 0.9936, 0.7065], ["B", 0.0975, 0.1421, 0.9461], ["Zr", 0.8427, 0.5195, 0.7454], ["O", 0.1767, 0.8615, 0.9594], ["Zr", 0.9238, 0.8552, 0.7501], ["O", 0.4661, 0.6424, 0.7073], ["O", 0.3519, 0.6663, 0.6616], ["O", 0.3618, 0.6553, 0.7863], ["O", 0.5715, 0.9571, 0.7658], ["B", 0.361, 0.7, 0.9267], ["O", 0.3443, 0.1629, 0.9623], ["O", 0.3837, 0.3682, 0.9002], ["O", 0.693, 0.6299, 0.7454], ["Zr", 0.2064, 0.0073, 0.689], ["B", 0.6637, 0.3429, 0.6931], ["N", 0.9725, 0.6924, 0.7774], ["B", 0.9053, 0.8519, 0.6748], ["N", 0.8264, 0.7043, 0.9587], ["O", 0.6696, 0.8226, 0.9635], ["N", 0.1696, 0.3371, 0.6622], ["N", 0.0412, 0.4952, 0.6646], ["O", 0.3424, 0.6093, 0.851], ["B", 0.5775, 0.1301, 0.8754], ["N", 0.0971, 0.5349, 0.8709], ["O", 0.1532, 0.3533, 0.7608], ["Zr", 0.3395, 0.4451, 0.9371], ["O", 0.5881, 0.1711, 0.7964], ["B", 0.811, 0.9744, 0.9031], ["O", 0.8302, 0.1521, 0.6609], ["N", 0.8828, 0.8341, 0.8027], ["N", 0.3653, 0.973, 0.7101], ["O", 0.5019, 0.0033, 0.9641], ["Zr", 0.4746, 0.2713, 0.8041], ["B", 0.8319, 0.2061, 0.9295], ["Zr", 0.4145, 0.5454, 0.8173], ["O", 0.6525, 0.6893, 0.8252], ["O", 0.2293, 0.9392, 0.8985], ["O", 0.2125, 0.8498, 0.8217], ["B", 0.6914, 0.5773, 0.8317], ["O", 0.3758, 0.163, 0.8437], ["B", 0.4891, 0.8992, 0.8872], ["O", 0.1763, 0.4881, 0.7056], ["Zr", 0.2003, 0.9697, 0.8545], ["O", 0.3694, 0.1499, 0.7652], ["N", 0.4279, 0.8408, 0.913], ["Zr", 0.0531, 0.2988, 0.808], ["Zr", 0.1405, 0.6735, 0.6976], ["O", 0.2686, 0.269, 0.707], ["O", 0.657, 0.3357, 0.9633], ["N", 0.32, 0.642, 0.9568], ["Zr", 0.7952, 0.5024, 0.9383], ["O", 0.6485, 0.4236, 0.7719], ["N", 0.2951, 0.5739, 0.9056], ["Zr", 0.5147, 0.0857, 0.7452], ["O", 0.0182, 0.016, 0.9643], ["O", 0.5111, 0.5024, 0.963], ["B", 0.9013, 0.7003, 0.8055], ["O", 0.6343, 0.2546, 0.7178], ["Zr", 0.0148, 0.8618, 0.9232], ["B", 0.0015, 0.9887, 0.8068], ["O", 0.8898, 0.2628, 0.8388], ["N", 0.4381, 0.4519, 0.7644], ["O", 0.4828, 0.9914, 0.6603], ["N", 0.9741, 0.5176, 0.9621], ["N", 0.4951, 0.5343, 0.6627], ["O", 0.3086, 0.1979, 0.6604], ["N", 0.0489, 0.0571, 0.8351], ["B", 0.4806, 0.9811, 0.691], ["O", 0.8782, 0.2051, 0.7787], ["O", 0.9811, 0.6863, 0.7178], ["N", 0.7035, 0.9251, 0.8064]]}, "structure_after_r2scan": {"lattice_angstrom": [[9.228, 5.328, 0.0], [-9.228, 5.328, 0.0], [0.0, 0.0, 43.905]], "sites_fractional": [["Si", 0.0066, 0.4965, 0.6268], ["Si", 0.165, 0.8283, 0.6257], ["Si", 0.0017, 0.9978, 0.6238], ["Si", 0.1647, 0.3316, 0.6224], ["Si", 0.3364, 0.6656, 0.6236], ["Si", 0.3312, 0.1729, 0.6219], ["Si", 0.5006, 0.5055, 0.624], ["Si", 0.6691, 0.8344, 0.625], ["Si", 0.4995, 0.9981, 0.6242], ["Si", 0.6642, 0.3279, 0.6259], ["Si", 0.8357, 0.6714, 0.6229], ["Si", 0.8338, 0.1626, 0.6245], ["C", 0.169, 0.6655, 0.6106], ["C", 0.3323, 0.0021, 0.6114], ["C", 0.1645, 0.1661, 0.6085], ["C", 0.3325, 0.4991, 0.6089], ["C", 0.5013, 0.8331, 0.6101], ["C", 0.5025, 0.3366, 0.6108], ["C", 0.6681, 0.668, 0.6093], ["C", 0.8346, 0.9983, 0.6097], ["C", 0.6666, 0.1651, 0.6105], ["C", 0.835, 0.4989, 0.6136], ["C", 0.003, 0.8324, 0.609], ["C", 0.9981, 0.3307, 0.6097], ["Si", 0.1669, 0.6663, 0.5673], ["Si", 0.3326, 0.0001, 0.5673], ["Si", 0.1655, 0.1662, 0.5661], ["Si", 0.3331, 0.5001, 0.5664], ["Si", 0.5005, 0.8332, 0.567], ["Si", 0.5009, 0.3342, 0.567], ["Si", 0.6668, 0.6673, 0.5667], ["Si", 0.8334, 0.9994, 0.5669], ["Si", 0.6667, 0.1663, 0.5672], ["Si", 0.8338, 0.4994, 0.568], ["Si", 0.0007, 0.8332, 0.5666], ["Si", 0.9995, 0.3329, 0.5669], ["C", 0.1667, 0.5, 0.5526], ["C", 0.3333, 0.8333, 0.5526], ["C", 0.1667, 1.0, 0.5526], ["C", 0.3333, 0.3333, 0.5526], ["C", 0.5, 0.6667, 0.5526], ["C", 0.5, 0.1667, 0.5526], ["C", 0.6667, 0.5, 0.5526], ["C", 0.8333, 0.8333, 0.5526], ["C", 0.6667, 1.0, 0.5526], ["C", 0.8333, 0.3333, 0.5526], ["C", 0.0, 0.6667, 0.5526], ["C", 0.0, 0.1667, 0.5526], ["Si", 0.1667, 0.5, 0.5095], ["Si", 0.3333, 0.8333, 0.5095], ["Si", 0.1667, 1.0, 0.5095], ["Si", 0.3333, 0.3333, 0.5095], ["Si", 0.5, 0.6667, 0.5095], ["Si", 0.5, 0.1667, 0.5095], ["Si", 0.6667, 0.5, 0.5095], ["Si", 0.8333, 0.8333, 0.5095], ["Si", 0.6667, 1.0, 0.5095], ["Si", 0.8333, 0.3333, 0.5095], ["Si", 0.0, 0.6667, 0.5095], ["Si", 0.0, 0.1667, 0.5095], ["C", 0.1667, 0.6667, 0.4951], ["C", 0.3333, 0.0, 0.4951], ["C", 0.1667, 0.1667, 0.4951], ["C", 0.3333, 0.5, 0.4951], ["C", 0.5, 0.8333, 0.4951], ["C", 0.5, 0.3333, 0.4951], ["C", 0.6667, 0.6667, 0.4951], ["C", 0.8333, 0.0, 0.4951], ["C", 0.6667, 0.1667, 0.4951], ["C", 0.8333, 0.5, 0.4951], ["C", 0.0, 0.8333, 0.4951], ["C", 0.0, 0.3333, 0.4951], ["Si", 0.1667, 0.6667, 0.4521], ["Si", 0.3333, 0.0, 0.4521], ["Si", 0.1667, 0.1667, 0.4521], ["Si", 0.3333, 0.5, 0.4521], ["Si", 0.5, 0.8333, 0.4521], ["Si", 0.5, 0.3333, 0.4521], ["Si", 0.6667, 0.6667, 0.4521], ["Si", 0.8333, 0.0, 0.4521], ["Si", 0.6667, 0.1667, 0.4521], ["Si", 0.8333, 0.5, 0.4521], ["Si", 0.0, 0.8333, 0.4521], ["Si", 0.0, 0.3333, 0.4521], ["C", 1.0, 0.5, 0.4379], ["C", 0.1667, 0.8333, 0.4379], ["C", 0.0, 0.0, 0.4379], ["C", 0.1667, 0.3333, 0.4379], ["C", 0.3333, 0.6667, 0.4379], ["C", 0.3333, 0.1667, 0.4379], ["C", 0.5, 0.5, 0.4379], ["C", 0.6667, 0.8333, 0.4379], ["C", 0.5, 1.0, 0.4379], ["C", 0.6667, 0.3333, 0.4379], ["C", 0.8333, 0.6667, 0.4379], ["C", 0.8333, 0.1667, 0.4379], ["Si", 1.0, 0.5, 0.3948], ["Si", 0.1667, 0.8333, 0.3948], ["Si", 0.0, 0.0, 0.3948], ["Si", 0.1667, 0.3333, 0.3948], ["Si", 0.3333, 0.6667, 0.3948], ["Si", 0.3333, 0.1667, 0.3948], ["Si", 0.5, 0.5, 0.3948], ["Si", 0.6667, 0.8333, 0.3948], ["Si", 0.5, 1.0, 0.3948], ["Si", 0.6667, 0.3333, 0.3948], ["Si", 0.8333, 0.6667, 0.3948], ["Si", 0.8333, 0.1667, 0.3948], ["C", 0.1667, 0.6667, 0.3804], ["C", 0.3333, 0.0, 0.3804], ["C", 0.1667, 0.1667, 0.3804], ["C", 0.3333, 0.5, 0.3804], ["C", 0.5, 0.8333, 0.3804], ["C", 0.5, 0.3333, 0.3804], ["C", 0.6667, 0.6667, 0.3804], ["C", 0.8333, 0.0, 0.3804], ["C", 0.6667, 0.1667, 0.3804], ["C", 0.8333, 0.5, 0.3804], ["C", 0.0, 0.8333, 0.3804], ["C", 0.0, 0.3333, 0.3804], ["H", 0.1667, 0.6667, 0.356], ["H", 0.3333, 0.0, 0.356], ["H", 0.1667, 0.1667, 0.356], ["H", 0.3333, 0.5, 0.356], ["H", 0.5, 0.8333, 0.356], ["H", 0.5, 0.3333, 0.356], ["H", 0.6667, 0.6667, 0.356], ["H", 0.8333, 0.0, 0.356], ["H", 0.6667, 0.1667, 0.356], ["H", 0.8333, 0.5, 0.356], ["H", 0.0, 0.8333, 0.356], ["H", 0.0, 0.3333, 0.356], ["Si", 0.9952, 0.5024, 0.9998], ["Si", 0.1678, 0.837, 0.9985], ["Si", 0.0011, 0.0016, 0.0023], ["Si", 0.1602, 0.3239, 0.999], ["Si", 0.3294, 0.662, 0.9967], ["Si", 0.3364, 0.1665, 0.0003], ["Si", 0.5011, 0.5001, 0.001], ["Si", 0.6657, 0.8311, 0.0007], ["Si", 0.5014, 0.999, 0.0013], ["Si", 0.6637, 0.3331, 0.0005], ["Si", 0.8312, 0.6719, 0.9994], ["Si", 0.8324, 0.1715, 0.9987], ["C", 0.1672, 0.6691, 0.0127], ["C", 0.3336, 0.9993, 0.0146], ["C", 0.1684, 0.1654, 0.0152], ["C", 0.3294, 0.4962, 0.0128], ["C", 0.4977, 0.8292, 0.0133], ["C", 0.4988, 0.3332, 0.015], ["C", 0.6656, 0.6667, 0.0153], ["C", 0.8325, 0.0026, 0.0136], ["C", 0.6667, 0.1674, 0.0144], ["C", 0.8294, 0.5026, 0.0145], ["C", 0.0006, 0.8338, 0.0139], ["C", 0.9994, 0.3346, 0.0135], ["Si", 0.1674, 0.6675, 0.0564], ["Si", 0.3329, 0.9995, 0.0573], ["Si", 0.1676, 0.1669, 0.0577], ["Si", 0.3319, 0.4991, 0.0565], ["Si", 0.4989, 0.8316, 0.0568], ["Si", 0.4997, 0.3331, 0.0575], ["Si", 0.6666, 0.6662, 0.0577], ["Si", 0.8329, 0.0009, 0.0571], ["Si", 0.6671, 0.167, 0.0573], ["Si", 0.8323, 0.5008, 0.0572], ["Si", 0.0003, 0.8327, 0.0572], ["Si", 0.0001, 0.3336, 0.0568], ["C", 0.1667, 0.5, 0.0716], ["C", 0.3333, 0.8333, 0.0716], ["C", 0.1667, 1.0, 0.0716], ["C", 0.3333, 0.3333, 0.0716], ["C", 0.5, 0.6667, 0.0716], ["C", 0.5, 0.1667, 0.0716], ["C", 0.6667, 0.5, 0.0716], ["C", 0.8333, 0.8333, 0.0716], ["C", 0.6667, 1.0, 0.0716], ["C", 0.8333, 0.3333, 0.0716], ["C", 0.0, 0.6667, 0.0716], ["C", 0.0, 0.1667, 0.0716], ["Si", 0.1667, 0.5, 0.1147], ["Si", 0.3333, 0.8333, 0.1147], ["Si", 0.1667, 1.0, 0.1147], ["Si", 0.3333, 0.3333, 0.1147], ["Si", 0.5, 0.6667, 0.1147], ["Si", 0.5, 0.1667, 0.1147], ["Si", 0.6667, 0.5, 0.1147], ["Si", 0.8333, 0.8333, 0.1147], ["Si", 0.6667, 1.0, 0.1147], ["Si", 0.8333, 0.3333, 0.1147], ["Si", 0.0, 0.6667, 0.1147], ["Si", 0.0, 0.1667, 0.1147], ["C", 0.1667, 0.6667, 0.1291], ["C", 0.3333, 0.0, 0.1291], ["C", 0.1667, 0.1667, 0.1291], ["C", 0.3333, 0.5, 0.1291], ["C", 0.5, 0.8333, 0.1291], ["C", 0.5, 0.3333, 0.1291], ["C", 0.6667, 0.6667, 0.1291], ["C", 0.8333, 0.0, 0.1291], ["C", 0.6667, 0.1667, 0.1291], ["C", 0.8333, 0.5, 0.1291], ["C", 0.0, 0.8333, 0.1291], ["C", 0.0, 0.3333, 0.1291], ["Si", 0.1667, 0.6667, 0.1721], ["Si", 0.3333, 0.0, 0.1721], ["Si", 0.1667, 0.1667, 0.1721], ["Si", 0.3333, 0.5, 0.1721], ["Si", 0.5, 0.8333, 0.1721], ["Si", 0.5, 0.3333, 0.1721], ["Si", 0.6667, 0.6667, 0.1721], ["Si", 0.8333, 0.0, 0.1721], ["Si", 0.6667, 0.1667, 0.1721], ["Si", 0.8333, 0.5, 0.1721], ["Si", 0.0, 0.8333, 0.1721], ["Si", 0.0, 0.3333, 0.1721], ["C", 1.0, 0.5, 0.1863], ["C", 0.1667, 0.8333, 0.1863], ["C", 0.0, 0.0, 0.1863], ["C", 0.1667, 0.3333, 0.1863], ["C", 0.3333, 0.6667, 0.1863], ["C", 0.3333, 0.1667, 0.1863], ["C", 0.5, 0.5, 0.1863], ["C", 0.6667, 0.8333, 0.1863], ["C", 0.5, 1.0, 0.1863], ["C", 0.6667, 0.3333, 0.1863], ["C", 0.8333, 0.6667, 0.1863], ["C", 0.8333, 0.1667, 0.1863], ["Si", 1.0, 0.5, 0.2294], ["Si", 0.1667, 0.8333, 0.2294], ["Si", 0.0, 0.0, 0.2294], ["Si", 0.1667, 0.3333, 0.2294], ["Si", 0.3333, 0.6667, 0.2294], ["Si", 0.3333, 0.1667, 0.2294], ["Si", 0.5, 0.5, 0.2294], ["Si", 0.6667, 0.8333, 0.2294], ["Si", 0.5, 1.0, 0.2294], ["Si", 0.6667, 0.3333, 0.2294], ["Si", 0.8333, 0.6667, 0.2294], ["Si", 0.8333, 0.1667, 0.2294], ["C", 0.1667, 0.6667, 0.2438], ["C", 0.3333, 0.0, 0.2438], ["C", 0.1667, 0.1667, 0.2438], ["C", 0.3333, 0.5, 0.2438], ["C", 0.5, 0.8333, 0.2438], ["C", 0.5, 0.3333, 0.2438], ["C", 0.6667, 0.6667, 0.2438], ["C", 0.8333, 0.0, 0.2438], ["C", 0.6667, 0.1667, 0.2438], ["C", 0.8333, 0.5, 0.2438], ["C", 0.0, 0.8333, 0.2438], ["C", 0.0, 0.3333, 0.2438], ["H", 0.1667, 0.6667, 0.2681], ["H", 0.3333, 0.0, 0.2681], ["H", 0.1667, 0.1667, 0.2681], ["H", 0.3333, 0.5, 0.2681], ["H", 0.5, 0.8333, 0.2681], ["H", 0.5, 0.3333, 0.2681], ["H", 0.6667, 0.6667, 0.2681], ["H", 0.8333, 0.0, 0.2681], ["H", 0.6667, 0.1667, 0.2681], ["H", 0.8333, 0.5, 0.2681], ["H", 0.0, 0.8333, 0.2681], ["H", 0.0, 0.3333, 0.2681], ["N", 0.1615, 0.8192, 0.6649], ["Zr", 0.8067, 0.0151, 0.6953], ["N", 0.5537, 0.9736, 0.8633], ["O", 0.7258, 0.4555, 0.8921], ["O", 0.0019, 0.8858, 0.8732], ["O", 0.9197, 0.3732, 0.7463], ["O", 0.7693, 0.8969, 0.753], ["O", 0.7176, 0.4785, 0.7005], ["N", 0.8523, 0.8365, 0.7048], ["O", 0.8554, 0.9973, 0.8727], ["O", 0.9219, 0.1673, 0.726], ["N", 0.5574, 0.4318, 0.8345], ["N", 0.8363, 0.5774, 0.8287], ["B", 0.7619, 0.7844, 0.9473], ["Zr", 0.1728, 0.673, 0.7912], ["Zr", 0.8907, 0.4118, 0.8678], ["O", 0.0928, 0.4789, 0.8071], ["O", 0.675, 0.835, 0.6625], ["B", 0.962, 0.9795, 0.8606], ["O", 0.1223, 0.9906, 0.7282], ["N", 0.8136, 0.8458, 0.9179], ["Zr", 0.0919, 0.5321, 0.9247], ["O", 0.9952, 0.6557, 0.9121], ["O", 0.6403, 0.2952, 0.6631], ["B", 0.1185, 0.4213, 0.6776], ["Zr", 0.3122, 0.5361, 0.7447], ["B", 0.4303, 0.6038, 0.6761], ["Zr", 0.6661, 0.639, 0.6967], ["O", 0.8403, 0.7055, 0.6604], ["N", 0.8861, 0.3328, 0.9127], ["O", 0.6632, 0.2271, 0.8565], ["B", 0.6947, 0.9209, 0.7749], ["B", 0.5883, 0.4913, 0.76], ["O", 0.7837, 0.0663, 0.9161], ["B", 0.2491, 0.5557, 0.8754], ["O", 0.2751, 0.3239, 0.8135], ["O", 0.5221, 0.1395, 0.9003], ["Zr", 0.6974, 0.0884, 0.822], ["O", 0.0642, 0.0424, 0.7789], ["B", 0.2515, 0.2744, 0.6764], ["N", 0.1494, 0.2838, 0.9594], ["Zr", 0.5285, 0.3242, 0.8765], ["O", 0.8349, 0.1911, 0.9619], ["B", 0.9188, 0.2441, 0.7506], ["O", 0.1149, 0.0998, 0.9188], ["O", 0.2225, 0.6751, 0.7446], ["Zr", 0.3735, 0.0203, 0.9366], ["B", 0.757, 0.8066, 0.8133], ["N", 0.0049, 0.9848, 0.6631], ["Zr", 0.2306, 0.2007, 0.7509], ["O", 0.607, 0.9879, 0.7075], ["B", 0.0955, 0.1373, 0.9469], ["Zr", 0.8375, 0.4976, 0.745], ["O", 0.1777, 0.8619, 0.9601], ["Zr", 0.9313, 0.8391, 0.75], ["O", 0.4654, 0.6328, 0.7074], ["O", 0.3515, 0.6603, 0.6622], ["O", 0.3661, 0.6409, 0.7862], ["O", 0.5936, 0.9624, 0.7687], ["B", 0.3652, 0.6853, 0.9273], ["O", 0.3468, 0.1625, 0.9626], ["O", 0.3991, 0.3505, 0.9016], ["O", 0.6945, 0.6183, 0.745], ["Zr", 0.2185, 0.0037, 0.6887], ["B", 0.6652, 0.3366, 0.6927], ["N", 0.9722, 0.6718, 0.7773], ["B", 0.9105, 0.845, 0.675], ["N", 0.8256, 0.6961, 0.959], ["O", 0.6739, 0.8195, 0.9636], ["N", 0.1696, 0.331, 0.6623], ["N", 0.041, 0.4889, 0.6651], ["O", 0.3462, 0.5867, 0.8519], ["B", 0.5818, 0.1102, 0.8754], ["N", 0.104, 0.5241, 0.8724], ["O", 0.155, 0.3374, 0.7612], ["Zr", 0.3385, 0.423, 0.9366], ["O", 0.5902, 0.1649, 0.7967], ["B", 0.815, 0.968, 0.9037], ["O", 0.8328, 0.1502, 0.6613], ["N", 0.8938, 0.8211, 0.8041], ["N", 0.3755, 0.9701, 0.7109], ["O", 0.5008, 0.9977, 0.9643], ["Zr", 0.4709, 0.259, 0.8039], ["B", 0.8355, 0.1996, 0.9305], ["Zr", 0.4213, 0.5344, 0.8173], ["O", 0.659, 0.6712, 0.8244], ["O", 0.2339, 0.9327, 0.8989], ["O", 0.2111, 0.8277, 0.8225], ["B", 0.6973, 0.5589, 0.8311], ["O", 0.3773, 0.1465, 0.8438], ["B", 0.4892, 0.8796, 0.8869], ["O", 0.1723, 0.4766, 0.7061], ["Zr", 0.2051, 0.9538, 0.855], ["O", 0.3753, 0.1391, 0.7639], ["N", 0.4309, 0.8246, 0.9132], ["Zr", 0.0607, 0.2782, 0.8093], ["Zr", 0.1433, 0.6651, 0.6983], ["O", 0.2694, 0.262, 0.7066], ["O", 0.6588, 0.3372, 0.9634], ["N", 0.3122, 0.6311, 0.9573], ["Zr", 0.8018, 0.4975, 0.9376], ["O", 0.6504, 0.4145, 0.7723], ["N", 0.2988, 0.5569, 0.9067], ["Zr", 0.5278, 0.0814, 0.746], ["O", 0.0149, 0.0105, 0.9647], ["O", 0.5067, 0.5004, 0.9636], ["B", 0.907, 0.6835, 0.8057], ["O", 0.6464, 0.2539, 0.7181], ["Zr", 0.0177, 0.8567, 0.9233], ["B", 0.0075, 0.9776, 0.8067], ["O", 0.8933, 0.2446, 0.8386], ["N", 0.4385, 0.4373, 0.763], ["O", 0.4893, 0.9858, 0.661], ["N", 0.9755, 0.5124, 0.9623], ["N", 0.4958, 0.5285, 0.6627], ["O", 0.3111, 0.1942, 0.6602], ["N", 0.0439, 0.0569, 0.8338], ["B", 0.4893, 0.9758, 0.6918], ["O", 0.886, 0.187, 0.78], ["O", 0.9805, 0.6699, 0.7187], ["N", 0.7116, 0.9078, 0.8076]]}, "definitions": "The barrier for holes is the channel's valence edge less the insulator's, and that for electrons is the insulator's conduction edge less the channel's. By our own rule, the glass's valence edge passes over one filled level for every 20 anions, which in oxides usually puts it 0.2 to 0.7 eV under the highest, and with nitrogen can put it further. Its conduction edge passes over up to as many empty levels that are spread over fewer than ten atoms.", "run_times": ["r²SCAN and HSE06 on the channel's crystal (8 atoms): 8 s on 16 vCPUs (Intel Xeon).", "melt, quench and vibrations of the glass with PET-MAD, 6 runs (116 atoms): 2,058 to 3,428 s each on 4 vCPUs (AMD EPYC).", "r²SCAN relaxation of the glass in the DFT code, 6 runs (116 atoms): 168 to 558 s each on 16 vCPUs (AMD EPYC, Intel Xeon).", "levels of the glass in the DFT code, once with HSE06 and twice with dielectric-dependent PBE0, 6 runs (116 atoms): 211 to 579 s each on 16 vCPUs (AMD EPYC, Intel Xeon).", "melt and quench of the insulator on the channel with PET-MAD, 10 runs (289 atoms): 886 to 1,670 s each on 16 vCPUs (AMD EPYC, Intel Xeon).", "r²SCAN relaxation of the stack in the DFT code, 10 runs (385 atoms): 208 to 680 s each on 16 vCPUs (AMD EPYC, Intel Xeon)."]}